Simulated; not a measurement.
{"formula": "CaPt2Al5", "space_group": "Immm", "property": "Bader charges", "method": {"name": "r²SCAN, with Bader's analysis of the density", "program": "our DFT code", "known_error": "In our tests on over 100 crystals, our DFT code's and VASP's mean charges of an element differed by 0.01 e in the median, and by about 0.3 e at most, in perchlorates, where our DFT code's match a calculation with all the electrons."}, "notes": ["Sites are numbered by element in the order of the structure's list, and are given only where an element's atoms differ by 0.05 e or more.", "A Bader charge is not an oxidation state: in a salt it's usually smaller, and in an alloy it also counts how the atoms share the space.", "Our own script averages the atoms' charges, and gives any maximum of the density on a bond between two like atoms of a non-metal or metalloid to those atoms.", "Electrons between the atoms, as in an electride, count as an atom's unless the density has a maximum there.", "The values leave out spin–orbit coupling."], "structure": {"cell": {"a": 4.015, "b": 7.392, "c": 9.839}, "sites": [["Ca", "2a", 0, 0, 0], ["Pt", "4j", 0.5, 0, 0.2557], ["Al", "2d", 0.5, 0, 0.5], ["Al", "8l", 0, 0.1894, 0.3458]], "relaxed_in": "r²SCAN", "starting_structure": "a calculated one from the Open Quantum Materials Database"}, "values": {"mean_charges_e": {"Ca": 1.43, "Pt": -4.27, "Al": 1.42}, "charges_of_unlike_sites_e": {"Al1": 1.51, "Al2": 1.4}, "mean_basin_volumes_Å3": {"Ca": 14.4, "Pt": 39.1, "Al": 10.7}}, "ground_state": {"method": "r²SCAN", "program": "our DFT code", "energy_above_hull_meV_per_atom": 48, "magnetic_order": "none"}, "run_times": {"this_property": ["Our DFT code, r²SCAN single point with Bader charges (8 atoms, 576 k-points): 15 s on 4 vCPUs (AMD EPYC)."]}}